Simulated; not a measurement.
{"formula": "MgAu2(SO4)4", "space_group": "Fdd2", "property": "electric field gradients and quadrupole couplings", "method": {"name": "r²SCAN", "program": "dft", "known_error": "These runs use's own PAW data, which differ from the ground state's."}, "notes": ["The gradients are for atoms at rest. Vzz is the tensor's principal value of largest size. A coupling is the size of eQVzz/h, for the isotope's tabulated quadrupole moment Q (Stone, IAEA, INDC(NDS)-0833, 2021). A site's number counts its element's sites in the structure's order.", "Spin–orbit coupling is left out, which can move the gradients at and beside Au. In our tests it moved some heavy elements' by next to nothing, and Bi's in Bi₂Se₃ by over half.", "The remaining notes are on the crystal's structure and ground state.", "In our tests on compounds of Rh, Ir, Pd, Pt or Au with oxygen or a halogen, the gap in r²SCAN was typically 30 to 50% narrower than HSE06's, which may itself be too wide."], "caution": "Some of these results are doubtful; see the notes after them.", "values": {"sites": {"Mg": {"Vzz_1e21_V_per_m2": 0.42, "asymmetry": 0.47, "isotope": "25Mg", "quadrupole_coupling_size_MHz": 2.01, "highest_NQR_line_MHz": 0.58}, "Au": {"Vzz_1e21_V_per_m2": -5.68, "asymmetry": 0.82, "Vzz_axis": "at 35° to its shortest bond (to O)", "isotope": "197Au", "quadrupole_coupling_size_MHz": 75.1, "highest_NQR_line_MHz": 41.6}, "S1": {"Vzz_1e21_V_per_m2": -2.98, "asymmetry": 0.98, "isotope": "33S", "quadrupole_coupling_size_MHz": 5.0, "highest_NQR_line_MHz": 2.87}, "S2": {"Vzz_1e21_V_per_m2": -5.06, "asymmetry": 0.76, "isotope": "33S", "quadrupole_coupling_size_MHz": 8.49, "highest_NQR_line_MHz": 4.64}, "O1": {"Vzz_1e21_V_per_m2": -14.9, "asymmetry": 0.99, "isotope": "17O", "quadrupole_coupling_size_MHz": 9.2, "highest_NQR_line_MHz": 2.44}, "O2": {"Vzz_1e21_V_per_m2": 14.8, "asymmetry": 0.83, "isotope": "17O", "quadrupole_coupling_size_MHz": 9.17, "highest_NQR_line_MHz": 2.49}, "O3": {"Vzz_1e21_V_per_m2": 13.1, "asymmetry": 0.04, "isotope": "17O", "quadrupole_coupling_size_MHz": 8.11, "highest_NQR_line_MHz": 2.43}, "O4": {"Vzz_1e21_V_per_m2": 13.0, "asymmetry": 0.07, "isotope": "17O", "quadrupole_coupling_size_MHz": 8.05, "highest_NQR_line_MHz": 2.41}, "O5": {"Vzz_1e21_V_per_m2": 14.5, "asymmetry": 0.89, "isotope": "17O", "quadrupole_coupling_size_MHz": 8.96, "highest_NQR_line_MHz": 2.41}, "O6": {"Vzz_1e21_V_per_m2": 11.2, "asymmetry": 0.16, "isotope": "17O", "quadrupole_coupling_size_MHz": 6.95, "highest_NQR_line_MHz": 2.08}, "O7": {"Vzz_1e21_V_per_m2": 15.6, "asymmetry": 0.87, "isotope": "17O", "quadrupole_coupling_size_MHz": 9.64, "highest_NQR_line_MHz": 2.61}, "O8": {"Vzz_1e21_V_per_m2": 13.2, "asymmetry": 0.06, "isotope": "17O", "quadrupole_coupling_size_MHz": 8.15, "highest_NQR_line_MHz": 2.44}}}, "structure": {"cell": {"a": 14.515, "b": 16.761, "c": 10.364}, "sites": [["Mg", "8a", 0, 0, 0.0002], ["Au", "16b", 0.0946, 0.1222, 0.5499], ["S", "16b", 0.0565, 0.1272, 0.2594], ["S", "16b", 0.1122, 0.3798, 0.0949], ["O", "16b", 0.0283, 0.3257, 0.0711], ["O", "16b", 0.0298, 0.3228, 0.7782], ["O", "16b", 0.0492, 0.074, 0.1505], ["O", "16b", 0.0626, 0.0756, 0.8713], ["O", "16b", 0.0665, 0.0732, 0.3767], ["O", "16b", 0.0939, 0.4414, 0.1867], ["O", "16b", 0.1215, 0.1741, 0.7176], ["O", "16b", 0.1191, 0.434, 0.5034]], "relaxed_in": "r²SCAN", "starting_structure": "a calculated one from the Materials Project"}, "ground_state": {"method": "r²SCAN", "program": "dft", "energy_above_hull_meV_per_atom": 0, "magnetic_order": "none"}, "notes_on_the_results": {"notes": ["By Löwdin's projections in the DFT code, Au's d orbitals hold 9.00 electrons, and dxy + dx²−y² − (dxz + dyz)/2 − dz² is +0.38, with z along the axis of Vzz. These counts move charge from anions to cations, so they compare only between sites with like neighbours, and to about 0.03 electron. A positive imbalance makes Vzz more positive, but uneven p orbitals, which aren't counted, often outweigh it.", "The gradient at Au is less sure than the known error says. Those of linear gold(I) were 11 to 38% too small, and those of square-planar gold(III) up to 1.9 mm/s off, most of all where the measured one is near zero.", "Where the asymmetry is near 1, Vzz's sign and axis say little."]}, "run_times": {"this_property": ["r²SCAN single point with electric field gradients (46 atoms, 75 k-points): 98 s on 4 vCPUs (Intel Xeon).", "r²SCAN single point (46 atoms, 75 k-points): 39 s on 16 vCPUs (AMD EPYC).", "Together these used 17 vCPU-minutes."]}}